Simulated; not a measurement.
{"formula": "Cu2MgSiS4", "space_group": "Pmn2_1", "property": "Seebeck coefficient against doping and temperature", "of": {"carriers": "electrons"}, "method": {"name": "Boltzmann equation at a constant relaxation time, on HSE06's bands with spin–orbit coupling, as our own script fitted them to its levels and r²SCAN's", "program": "The DFT code and BoltzTraP2 26.3.1", "known_error": "In our only tests with gaps over 1 eV in r²SCAN, on three oxides and TiCoSb, whose gaps reach 2.2 eV, it fell short of all 14 measured coefficients, typically by a third."}, "notes": ["BoltzTraP2 interpolated the bands from 127 k-points that symmetry leaves distinct, and misses further points near the edges by about 1 meV.", "Each mass is that of one parabolic band with as many electrons and the same conductivity or Seebeck coefficient.", "The values without an axis are for grains of all orientations side by side.", "While one sign of carrier conducts, the coefficient depends on how the relaxation time changes with energy, and not on its length. The second set of values has scattering in proportion to the density of states, which in doped crystals missed measurements by more, nearly always falling short, and sometimes had the wrong sign.", "Doping only moves the Fermi level in the static crystal's bands, which is crude at 10²¹ per cm³. Phonon drag and polarons are left out, and whether the crystal can be so doped or so heated isn't calculated.", "The remaining notes are on the crystal's structure and ground state.", "r²SCAN puts Cu's and Ag's filled d levels too high, so such a compound's gap is typically 0.6 to 1.1 eV too narrow, and can close."], "structure": {"cell": {"a": 7.543, "b": 6.405, "c": 6.17}, "sites": [["Cu", "4b", 0.2479, 0.1767, 0], ["Mg", "2a", 0, 0.3438, 0.4894], ["Si", "2a", 0, 0.6782, 0.9919], ["S", "2a", 0, 0.3589, 0.8887], ["S", "2a", 0, 0.6953, 0.3389], ["S", "4b", 0.2284, 0.8381, 0.8691]], "relaxed_in": "r²SCAN", "starting_structure": "a measured one from the Crystallography Open Database"}, "values": {"net_doping_per_cm3": [1e+18, 1e+19, 1e+20, 1e+21], "seebeck_coefficient_microvolt_per_K": {"300 K": [-328, -150, -88, -52], "600 K": [-471, -286, -172, -92], "900 K": [-600, -407, -245, -122]}, "seebeck_coefficient_with_scattering_by_density_of_states_microvolt_per_K": {"300 K": [-275, -103, 33, -15], "600 K": [-368, -178, -19, 7], "900 K": [-451, -256, -80, 7]}, "seebeck_coefficient_by_axis_microvolt_per_K": {"a": {"300 K": [-331, -153, -97, -65], "600 K": [-488, -305, -195, -109], "900 K": [-628, -435, -272, -139]}, "b": {"300 K": [-326, -147, -58, -56], "600 K": [-446, -258, -134, -84], "900 K": [-560, -367, -208, -109]}, "c": {"300 K": [-327, -148, -96, -29], "600 K": [-469, -285, -167, -65], "900 K": [-587, -394, -229, -97]}}, "conductivity_over_relaxation_time_1e18_per_ohm_m_s": {"300 K": [0.1, 0.97, 7.4, 38], "600 K": [0.081, 0.78, 6.1, 35], "900 K": [0.057, 0.56, 4.8, 32]}, "conductivity_over_relaxation_time_by_axis_1e18_per_ohm_m_s": {"a": {"300 K": [0.11, 1.1, 9.3, 61], "600 K": [0.098, 0.95, 8.1, 58], "900 K": [0.076, 0.75, 6.9, 54]}, "b": {"300 K": [0.084, 0.81, 5.2, 17], "600 K": [0.063, 0.6, 3.9, 16], "900 K": [0.038, 0.36, 2.9, 15]}, "c": {"300 K": [0.1, 0.99, 7.8, 36], "600 K": [0.083, 0.8, 6.2, 32], "900 K": [0.056, 0.55, 4.7, 27]}}, "fermi_level_above_the_conduction_band_bottom_eV": {"300 K": [-0.03, 0.05, 0.21, 0.36], "600 K": [-0.13, -0.01, 0.15, 0.35], "900 K": [-0.29, -0.11, 0.08, 0.32]}, "conductivity_mass_in_electron_masses": {"300 K": [0.28, 0.29, 0.38, 0.74], "600 K": [0.35, 0.36, 0.46, 0.8], "900 K": [0.5, 0.51, 0.58, 0.88]}, "seebeck_mass_in_electron_masses": {"300 K": [0.28, 0.28, 0.67, 1.8], "600 K": [0.42, 0.46, 0.81, 1.6], "900 K": [0.76, 0.79, 1.0, 1.5]}, "highest_power_factor_over_relaxation_time_1e10_W_per_m_K2_s": {"300 K": 12, "600 K": 32, "900 K": 49}, "doping_at_that_power_factor_per_cm3": {"300 K": 5e+20, "600 K": 6e+20, "900 K": 7e+20}, "seebeck_coefficient_at_that_power_factor_microvolt_per_K": {"300 K": -71, "600 K": -112, "900 K": -139}, "with_a_coefficient_of_at_least_100_microvolt_per_K": {"highest_power_factor_over_relaxation_time_1e10_W_per_m_K2_s": {"300 K": 2.3}, "doping_at_that_power_factor_per_cm3": {"300 K": 3e+19}, "seebeck_coefficient_at_that_power_factor_microvolt_per_K": {"300 K": -100}}, "gap_of_these_bands_eV": 3.07}, "ground_state": {"method": "r²SCAN", "program": "dft", "energy_above_hull_meV_per_atom": 2, "magnetic_order": "none"}, "notes_on_the_results": {"notes": ["The bands are r²SCAN's, corrected by a fit to HSE06's own levels at 38 k-points. Near the edges the fit misses a point that is left out of it by about 2 meV, on average.", "The bands have a gap of 3.07 eV, against a gap of 2.21 eV in r²SCAN with spin–orbit coupling.", "Within 0.3 eV of their bottom, the conduction bands have minima at Γ (one valley) and at a point near k = (0, 0, 0.37) (2 valleys, 0.20 eV higher). Here k is in the reciprocal axes of the conventional cell. Valleys with a barrier of under 15 meV between them count as one.", "The highest power factor is sought among the dopings of 10¹⁷ to 10²¹ per cm³ that give the coefficient the carriers' own sign, and leave the Fermi level within 0.5 eV of the gap. At 300 K its coefficient is under 100 μV/K in size, so the carriers' own conduction of heat would leave a poor thermoelectric."]}, "run_times": {"this_property": ["r²SCAN+SOC single point with band energies, 6 runs (16 atoms, 36 k-points): from 44 s (bands at 8 k-points) to 1.8 min (bands at 49 k-points) on 16 vCPUs (AMD EPYC), summing to 7.1 min.", "Gaussian-process model of a hybrid's correction to the bands, 3 runs: 1 to 2 s each on 4 vCPUs (AMD EPYC), summing to 5 s.", "HSE06+SOC single point with band energies, 4 runs (16 atoms, 3×3×3 k-mesh, light settings): from 5.0 min (bands at 6 k-points) to 12 min (bands at 9 k-points) on 32 vCPUs, summing to 36 min.", "BoltzTraP2, band interpolation and Boltzmann transport (16 atoms, 28 bands, 127 irreducible k-points): 7 s on 4 vCPUs (AMD EPYC).", "BoltzTraP2, band interpolation and search for valleys (16 atoms, 28 bands, 127 irreducible k-points): 3 s on 4 vCPUs (AMD EPYC).", "Together these used 21 vCPU-hours."]}}